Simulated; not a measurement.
{"fragment": "CHCHCHC", "formula": "C4H3", "face": "ZrSi₂(021)", "about": "Part of a network of reactions for the thermal atomic layer deposition of ZrSi2 on itself. The slab was cut from the crystal at rev-vdW-DF2's lattice (a = 3.698, b = 14.789, c = 3.674 Å), and is 8.9 Å thick, with its lowest 56% of atoms held and Si outermost. In rev-vdW-DF2 it had the lowest surface energy, by only 2.8%, of 36 endings of 9 low-index faces that aren't polar, each in its smallest cell, at chemical potentials midway between those of the film's equilibria with its two neighbouring solids. In rev-vdW-DF2's tests of this slab with Cl, CO and an adatom, a finer k-mesh than the energies' moved an energy of adsorption by up to 0.02 eV (1.3%), a wider cell (where the site was the same) by 0.03 eV (2.3%), and more held layers by 0.10 eV (7.1%), where the percentages are of those energies' mean size. By rev-vdW-DF2's static energies this ending would take up more Si even at the film's Si-poor limit, so a lone fragment here binds to a face that would probably be partly covered.", "method": "Plane-wave PAW DFT. rev-vdW-DF2 made the structures and vibrations, from starts that learned potentials proposed, and r²SCAN+rVV10, optB88-vdW and RPBE are single points on those structures. optB88-vdW is close kin to rev-vdW-DF2, so their agreement shows little, and RPBE has no dispersion, so it binds large fragments too weakly. A star marks what is adsorbed. Each fragment is alone in its cell on a clean face, where a film that grows is crowded and rough. Energies are electronic, with no zero-point energy unless they say so. The slab is Zr18Si36, with its lowest 30 atoms held, in a cell of 0.92 nm² by 25 Å, with a dipole correction. Its k-mesh is 2×2 shifted for structures and 3×3 for energies, which are extrapolated from a Gaussian smearing of 0.2 eV. Each energy had a search for lower electronic states. rev-vdW-DF2's also tested for a magnet, and the other methods have spin only where it found one. Free molecules and solids were relaxed in rev-vdW-DF2 too, in cells and meshes of their own, and each method has one cutoff for them and the slab. Atoms count as bonded within 1.22 times the sum of their covalent radii plus 0.1 Å, and hollows of different stacking aren't told apart. Wavenumbers are with the slab held still, so by the reduced mass the stretch of a bond to one of its atoms is too low, by up to about half where that atom is much the lighter.", "search": "The learned potential PET-MAD relaxed 112 starts, which were made by docking it at random sites. It then tried 64 changes to the lowest. Another learned potential relaxed 144 more starts. DFT relaxed 5 of the proposed structures.", "known_errors": ["Against 9 binding energies of H, O and small molecules on Ru, Rh and Ir, derived from measurements, the mean absolute error was 0.33 eV (29% of the mean size) in rev-vdW-DF2, 0.49 (43%) in r²SCAN+rVV10, 0.33 (29%) in optB88-vdW and 0.29 (25%) in RPBE. In rev-vdW-DF2, all of them were too strong. RPBE's error is mostly that of NH₃ and two alkanes, which it binds too weakly or not at all. In rev-vdW-DF2, 7 differences between them of over 0.2 eV (0.61 on average) were 25% off, and 100% had the right sign. So rev-vdW-DF2 missed our pass mark (0.2 eV and 25%, with differences under 50% off and 85% right in sign). Trends between faces are barely tested. No measured case had a halogen, a precursor or a large ligand, or was on Mo or a compound.", "A random 75 early fragments were searched again, about three times as hard and from another seed. In rev-vdW-DF2 that found a state over 0.1 eV lower (3% of a mean formation energy) in 6 of them, by at most 0.8 eV. The larger ones among them had had about 50 to 65 starts on PET-MAD, where later ones have 112."], "first_starts_that_became_something_else_on_PET-MAD": {"cyclo[CCHCHCH]*": 4, "CHCHCCH*": 3, "[CH]1[C]2[CH][CH]12*": 1, "cyclo[CH(C)CHCH]*": 1}, "formation_energy_eV": {"reaction": "4 CH4(g) → CHCHCHC* + 6.5 H2(g)", "rev-vdW-DF2": 4.2, "r²SCAN+rVV10": 4.83, "optB88-vdW": 4.22, "RPBE": 5.65, "range": "1.45 eV, 31% of their mean size (0.63 eV without RPBE)", "signs": "agree"}, "in_rev-vdW-DF2": {"bonded": "C to 2 Si and 2 Zr; C to 1 Zr (×2); C to 1 Si and 2 Zr; H to 1 Zr", "bonds_to_the_slab_Å": {"C1–Si(s)": [1.93, 1.99], "C1–Zr(s)": [2.42, 2.54], "C2–Zr(s)": [2.49], "C4–Zr(s)": [2.59], "C6–Si(s)": [1.87], "C6–Zr(s)": [2.52, 2.66], "H7–Zr(s)": [2.32]}, "own_bonds_Å": {"C1–C2": 1.47, "C2–H3": 1.09, "C2–C4": 1.4, "C4–H5": 1.09, "C4–C6": 1.42, "C6–H7": 1.11}, "bader_charge_e": -2.67, "bader_charges_e": {"C1": -1.57, "C2": -0.13, "H3": 0.05, "C4": -0.1, "H5": 0.06, "C6": -1.0, "H7": 0.02}, "work_function_eV": {"clean": 4.95, "with_it": 4.37}, "d_band_centre_of_the_bonded_atoms_when_clean_eV": 1.3, "largest_move_of_a_slab_atom_Å": 0.37, "wavenumbers_cm-1": "182 202 281 337 417 488 525 665 685 768 782 866 1017 1092 1133 1210 1347 1395 2860 3074 3092", "poses_and_their_eV_above_it_on_the_structures_mesh": [["C to 2 Si and 2 Zr; C to 1 Zr (×2); C to 1 Si and 2 Zr; H to 1 Zr", 0.0], ["C to 2 Si and 2 Zr; C to 1 Si and 1 Zr; H to 1 Zr", 0.23], ["C to 1 Si and 2 Zr (×2); C to 1 Zr (×2)", 0.26], ["C to 1 Si and 2 Zr; C to 1 Zr; C to 1 Si; C to 2 Si and 1 Zr", 0.27]], "structure_Å": "C1 0.00 0.00 0.56; C2 1.03 -0.59 1.42; H3 1.76 0.01 1.96; C4 1.08 -1.99 1.50; H5 1.81 -2.52 2.11; C6 0.03 -2.66 0.80; H7 -0.12 -3.72 1.11; Zr(s) -1.45 0.90 -1.32; Zr(s) 1.43 -1.23 -0.96; Si(s) -1.29 -1.48 0.22; Si(s) 0.93 1.59 0.01; Zr(s) -0.54 -4.20 -1.11"}, "run_times": ["a search for a fragment's poses with the learned potential PET-MAD (61 atoms): 492 s on 16 vCPUs (Intel Xeon).", "relaxations with a learned potential, and not DFT (61 atoms): 22 s on one shared H100.", "rev-vdW-DF2 relaxation of a slab, 6 runs (54 to 61 atoms): 18 to 144 s each on 16 vCPUs (AMD EPYC, Intel Xeon).", "rev-vdW-DF2 single point on a slab, with a search for lower electronic states, 3 runs (54 to 61 atoms): 11 to 767 s each on 16 vCPUs (AMD EPYC, Intel Xeon).", "r²SCAN+rVV10 single point on a slab, with a search for lower electronic states, 2 runs (54 to 61 atoms): 105 to 120 s each on 16 vCPUs (Intel Xeon).", "optB88-vdW single point on a slab, with a search for lower electronic states, 2 runs (54 to 61 atoms): 33 to 50 s each on 16 vCPUs (Intel Xeon).", "RPBE single point on a slab, with a search for lower electronic states, 2 runs (54 to 61 atoms): 16 to 23 s each on 16 vCPUs (AMD EPYC, Intel Xeon).", "rev-vdW-DF2 force constants of an adsorbate by finite differences in the DFT code, 2 runs (61 atoms): 138 to 233 s each on 16 vCPUs (AMD EPYC)."]}